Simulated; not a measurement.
{"formula": "Mg2Sn2AsP3", "space_group": "C2", "property": "spin–orbit splittings at the band edges", "method": {"name": "r²SCAN with spin–orbit coupling", "program": "dft", "known_error": "In our tests on 11 semiconductors with no atom heavier than tellurium, r²SCAN's split-off energies were typically 5% under the measured ones (in Carrier and Wei, arXiv:cond-mat/0403409), while its gaps are usually too narrow, and its spin splittings have had only one test against measurement (Sakano et al., arXiv:1205.3005)."}, "notes": ["The bands, and so the gap, were made self-consistent with spin–orbit coupling, with no atom moved.", "The remaining notes are on the crystal's structure and ground state.", "The gap in r²SCAN+rVV10 is typically 20 to 30% too narrow, by our tests."], "values": {"r²SCAN_gap_without_the_coupling_eV": 1.6, "r²SCAN_gap_with_the_coupling_eV": 1.58, "valence_top_at": "Γ", "conduction_bottom_at": "Γ", "valence_split_off_energy_eV": 0.13, "valence_spin_splitting_meV": 1, "valence_spin_splitting_coefficient_α_eV_Å": 0.14, "conduction_spin_splitting_meV": 0, "conduction_spin_splitting_coefficient_α_eV_Å": 0.12}, "structure": {"cell": {"a": 12.979, "b": 5.913, "c": 5.95, "beta": 117.09}, "sites": [["Mg", "4c", 0.129, 0, 0.871], ["Sn", "4c", 0.1257, 0.4898, 0.3791], ["As", "2a", 0, 0.7482, 0], ["P", "2b", 0, 0.2455, 0.5], ["P", "4c", 0.2497, 0.2421, 0.2556]], "relaxed_in": "r²SCAN+rVV10", "starting_structure": "a calculated one from the Open Quantum Materials Database"}, "ground_state": {"method": "r²SCAN+rVV10", "program": "dft", "energy_above_hull_meV_per_atom": 2, "magnetic_order": "none"}, "notes_on_the_results": {"notes": ["Without the coupling, the valence edge at Γ has three levels within 112 meV. With it, the second pair of levels there lies 85 meV lower than the first, and the third 196 meV lower. That fits one threefold level which the crystal field has split, with a split-off energy of 132 meV, though the levels' orbitals weren't examined.", "Without the coupling, the conduction edge isn't a threefold level that lies clear of the other bands, so it gets no split-off energy.", "Spins at the valence edge: the band's two branches lie within 1 meV of each other. Near Γ they part by 2αk, with a linear coefficient α of 0.14 eV Å roughly along [1 0 1] and next to nothing across it. The spins keep mostly to one axis, roughly along [0 0 1]. Their component along it makes up 95% of their squared length, with each direction of k weighted by its splitting squared.", "Spins at the conduction edge: the band's two branches lie within 1 meV of each other. Near Γ they part by 2αk, with a linear coefficient α of 0.12 eV Å along [2 0 −1], 0.09 roughly along [1 0 3], and next to nothing at right angles to both. The spins circle round the point at right angles to k, in Rashba's pattern. Their component along any one axis makes up at most 66% of their squared length, with each direction of k weighted by its splitting squared."]}, "run_times": {"this_property": ["r²SCAN single point, 2 runs (8 atoms): 6 s (48 k-points) and 11 s (200 k-points) on 4 vCPUs (AMD EPYC).", "r²SCAN single point with band energies, 2 runs (8 atoms, 48 k-points): 11 s (bands at 20 k-points) and 24 s (bands at 106 k-points) on 4 vCPUs (AMD EPYC).", "r²SCAN+SOC single point with band energies (8 atoms, 48 k-points, with a search for the band edges): 2.8 min on 16 vCPUs (Intel Xeon).", "Together these used 47 vCPU-minutes."]}}